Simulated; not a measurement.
{"formula": "RuP2O7", "space_group": "P-1", "property": "effective masses", "method": {"name": "r²SCAN without spin–orbit coupling or phonons, as the bare bands' conductivity masses, averaged over each edge's carriers at 300 K", "program": "The DFT code and BoltzTraP2 26.3.1", "known_error": "We have no test on magnets or on bands as narrow as its electrons' and holes', whose masses depend strongly on the functional, and whose real carriers often hop as small polarons."}, "notes": ["A carrier's mass is the harmonic mean over directions.", "The distance to the next band is the least at one k-point, among the states within 0.1 eV of the edge.", "The moments are held in their order, which a real crystal may have lost at 300 K. Another order, even of nearly the same energy, can halve or double a heavy mass.", "Values are capped at 50 mₑ. A heavier mass is only rough, and the interpolation's noise can make it far too light.", "The remaining notes are on the crystal's structure and ground state.", "r²SCAN can choose the wrong magnetic order, or give one to a crystal that really has none."], "caution": "Some of these results are doubtful; see the notes after them.", "structure": {"cell": {"a": 4.809, "b": 6.881, "c": 7.978, "alpha": 91.79, "beta": 92.15, "gamma": 107.31}, "sites": [["Ru", "1a", 0, 0, 0], ["Ru", "1h", 0.5, 0.5, 0.5], ["P", "2i", 0.0387, 0.6478, 0.2692], ["P", "2i", 0.3829, 0.7457, 0.8135], ["O", "2i", 0.116, 0.3308, 0.571], ["O", "2i", 0.13, 0.8409, 0.1734], ["O", "2i", 0.1789, 0.5234, 0.8527], ["O", "2i", 0.1992, 0.8919, 0.8295], ["O", "2i", 0.3088, 0.5796, 0.3034], ["O", "2i", 0.3703, 0.2212, 0.0546], ["O", "2i", 0.4698, 0.7427, 0.6318]], "relaxed_in": "r²SCAN", "starting_structure": "a calculated one from the Open Quantum Materials Database"}, "values": {"electron_mass_mₑ": 6.3, "electron_masses_by_direction_mₑ": {"at 8° from [1−11]": 3.9, "at 18° from [1−1−1]": 4.9, "at 23° from [110]": "over 50"}, "electron_density_of_states_mass_mₑ": 5.6, "effective_density_of_conduction_states_at_300_K_per_cm3": 3.3e+20, "distance_to_the_next_conduction_band_of_its_spin_eV": 0.04, "hole_mass_mₑ": "over 50", "hole_masses_by_direction_mₑ": {"at 13° from c": "over 50", "at 8° from [1−10]": "over 50", "at 22° from [110]": "over 50"}, "hole_density_of_states_mass_mₑ": 20, "effective_density_of_valence_states_at_300_K_per_cm3": 2.2e+21, "distance_to_the_next_valence_band_of_its_spin_eV": 0.04}, "ground_state": {"method": "r²SCAN", "program": "dft", "energy_above_hull_meV_per_atom": 0, "magnetic_order": "antiferromagnetic"}, "notes_on_the_results": {"notes": ["Electrons: 3.91 mₑ at 8° from [1−11], 4.91 at 18° from [1−1−1] and 53 at 23° from [110], with a harmonic mean of 6.27. Their density-of-states mass, with all bands and valleys, is 5.60 mₑ. At the edge's own wavevector, the next band of its spin lies 0.22 eV higher. Among the states within 0.1 eV of the edge, that vertical distance falls to about 0.04 eV.", "Holes: 52 mₑ at 13° from c, 130 at 8° from [1−10] and 170 at 22° from [110], with a harmonic mean of 91. Their density-of-states mass, with all bands and valleys, is 19.8 mₑ. At the edge's own wavevector, the next band of its spin lies 0.09 eV lower. Among the states within 0.1 eV of the edge, that vertical distance falls to about 0.04 eV.", "The gap of these bands, 0.65 eV, is well under HSE06's, 2.28, so their edges may be other states than the real ones, or have other shapes.", "The magnetic cell is twice as large as the crystal's primitive cell. That folds the bands, so the next band can be the same one, brought from another wavevector.", "The remaining notes are on the crystal's structure and ground state.", "Without a U, the gap in r²SCAN of a compound with moments on an open d shell can be several times too narrow.", "The ground state leaves out spin–orbit coupling, which is strong on Ru, and can change or remove the moments, and with them the order and any gap."]}, "run_times": {"this_property": ["r²SCAN single point with band energies, 4 runs (40 atoms, 80 k-points, spin-polarised): from 54 s (bands at 61 k-points) to 2.6 min (bands at 320 k-points) on 16 vCPUs (AMD EPYC), summing to 7.9 min.", "BoltzTraP2, band interpolation and Boltzmann transport (40 atoms, 12 bands, 328 irreducible k-points): 4 s on 4 vCPUs (AMD EPYC).", "Together these used 2.1 vCPU-hours."]}}